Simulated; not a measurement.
{"formula": "Co2TiSn", "space_group": "Fm-3m", "property": "vacancy", "of": {"defect": "Sn vacancy", "ends_as": "Co on Sn's site beside a vacancy of Co", "charge": 0}, "method": {"name": "r²SCAN supercell, relaxed in a fixed cell", "program": "dft", "known_error": "In 25 pure metals the vacancy's energy was 0.3 eV from the measured one on average and up to 1.1 eV off; no alloy or metallic compound was checked, and of magnetic compounds only two oxides, whose O vacancies were 0.3 and 0.9 eV too high."}, "notes": ["It is in a ferromagnetic supercell of 64 atoms that repeats every 10.5 Å.", "In the compound the chemical potential of Sn is at most its element's, and wherever it is lower, the vacancy costs less by as much.", "The values leave out spin–orbit coupling.", "The remaining notes are on the crystal's structure and ground state.", "r²SCAN can give a metal moments that are too large, or that the real one lacks, and can choose the wrong order."], "structure": {"cell": {"a": 6.056}, "sites": [["Co", "8c", 0.25, 0.25, 0.25], ["Ti", "4a", 0, 0, 0], ["Sn", "4b", 0.5, 0.5, 0.5]], "relaxed_in": "r²SCAN", "starting_structure": "a measured one from the Crystallography Open Database"}, "values": {"formation_energy_with_its_atom_put_in_its_element_eV": 1.97, "the_same_with_no_atom_moved_eV": 4.39, "element_as": "grey Sn (space group Fd-3m)", "change_of_net_moment_muB": 2.0}, "ground_state": {"method": "r²SCAN", "program": "dft", "energy_above_hull_meV_per_atom": 0, "magnetic_order": "ferromagnetic"}, "notes_on_the_results": {"notes": ["Relaxing moves the nearest atoms: 8 Co by 0.13 to 2.60 Å inwards; 6 Ti by 0.02 Å inwards on average. One Co atom moves into the empty site and leaves its own, so the defect is an antisite beside a vacancy of Co. The distances that shorten by 0.4 Å or more, to under 3.6 Å, are 3 Co–Co from 3.03 to 2.46 Å, 3 Co–Co from 4.28 to 2.48 Å, 1 Co–Co from 5.25 to 2.52 Å and 3 Co–Ti from 5.02 to 3.04 Å.", "A learned potential (PET-OMat) gave DFT its first guess. It also pushed the atoms around this vacancy to look for other minima, and the lowest that it reached in that way led DFT to the form that counts. Such a search can miss a still lower one. Also relaxed: the same site from its first guess, 2.05 eV higher (its largest move is Co's 0.10 Å). That comparison is only on the relaxation's coarser k-points."]}, "run_times": {"this_property": ["The learned potential PET-OMat, relaxations of a supercell with a vacancy (63 atoms, 1 defect position): 37 s on 16 vCPUs (AMD EPYC).", "r²SCAN relaxation in a fixed cell, 3 runs (3×3×3 k-mesh, spin-polarised): from 28 s (63 atoms, 4 steps) to 2.4 min (63 atoms, 6 steps) on 16 vCPUs (AMD EPYC), summing to 4.3 min.", "r²SCAN single point, 2 runs (4 atoms, spin-polarised): 5 s (432 k-points) and 10 s (3,456 k-points) on 4 vCPUs (AMD EPYC).", "r²SCAN single point, 2 runs (63 atoms, spin-polarised): 88 s (3×3×3 k-mesh) and 5.0 min (6×6×6 k-mesh) on 16 vCPUs (AMD EPYC).", "Together these used 3.0 vCPU-hours.", "Its runs, timed or not, include those on the perfect crystal, but not any shared ones behind its element's energy."]}}